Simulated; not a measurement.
{"formula": "AgSbS3", "space_group": "R-3", "property": "large polarons", "method": {"name": "r²SCAN+rVV10, by Fröhlich's model and Feynman's solution of it, from the band masses, the Born charges and the vibrations at Γ, with the response to a field in r²SCAN", "program": "dft", "known_error": "In our tests on six simple semiconductors and halides, the electrons' coupling lay within 20% of the value that follows from measurements in five (listed by Devreese, arXiv:cond-mat/0004497) and was half of it in CuCl (whose measured phonon we took from memory), and holes, edges of d or f bands and compounds of Pb, Bi or Po weren't tested."}, "notes": ["Spin–orbit coupling is left out. Where an edge is made of the levels of Sb, other than s levels, it can change that carrier's mass severalfold, and the other values change with the mass.", "Masses are in electron masses, at the polar phonons' energy from each band edge, and α is the Fröhlich coupling. The model leaves out short-range forces, which can trap a carrier whatever its α.", "Here k is in the reciprocal vectors of the cell that is given.", "The remaining notes are on the crystal's structure and ground state.", "r²SCAN+rVV10 puts Cu's and Ag's filled d levels too high, so such a compound's gap is typically 0.6 to 1.1 eV too narrow, and can close."], "caution": "Some of these results are doubtful; see the notes after them.", "structure": {"cell": {"a": 6.477, "c": 18.053}, "sites": [["Ag", "6c", 0, 0, 0.0841], ["Sb", "6c", 0, 0, 0.3351], ["S", "18f", 0.0049, 0.3783, 0.9164]], "relaxed_in": "r²SCAN+rVV10", "starting_structure": "a calculated one from the Alexandria database"}, "values": {"electron_frohlich_coupling": 0.264, "electron_polaron_binding_meV": 6.7, "electron_polaron_mass_m_e": 0.12, "hole_frohlich_coupling": 0.823, "hole_polaron_binding_meV": 20, "hole_polaron_mass_m_e": 0.9, "mean_longitudinal_polar_phonon_meV": 26}, "ground_state": {"method": "r²SCAN+rVV10", "program": "dft", "energy_above_hull_meV_per_atom": 37, "magnetic_order": "none"}, "notes_on_the_results": {"notes": ["ε∞ is 9.96 and ε₀ is 14.7, and 1/ε∞ − 1/ε₀, as a mean over directions, is 0.0323. The longitudinal polar modes that screen most lie between 6 and 41 meV. One mean stands for them only roughly.", "Electrons, at Γ: the conductivity mass is 0.11, and α uses ⟨√m⟩² = 0.11. Summed over the polar modes, α is 0.26, and with a mean phonon of 25 meV the length √(ħ/2mω) is 36.9 Å. The polaron is bound by 6.7 meV, and its mass is 0.12. Another valley at the zone-boundary point k = (0, 0, 1.5), 0.09 eV further from the gap, is left out.", "Holes, at a point near k = (0.07, −0.03, 0.65): the conductivity mass is 0.73, and α uses ⟨√m⟩² = 1.0. Summed over the polar modes, α is 0.82, and with a mean phonon of 24 meV the length √(ħ/2mω) is 12.4 Å. The polaron is bound by 20.3 meV, and its mass is 0.90. With the band's anisotropy, the coupling adds to the polaron's mass, to first order, as α = 1.15 would in a round band. By direction and band, the masses run from about 0.26 to 5.9 or more, so one mass stands for them only roughly.", "Each band within 0.12 eV of an edge is calculated out to 0.4 Å⁻¹ from it, and interpolated smoothly between the calculated directions. The conductivity mass is from the carriers' mean squared speed in those bands, by Boltzmann's weights. Their kT is set to two fifths of the phonons' energy, so that a parabolic band's current would be carried at that energy.", "For the coupling and the range of masses, a band is taken as a parabola in each direction, which understates α and the polaron's mass where it flattens further out. Where it doesn't reach the phonons' energy, the parabola is fitted where it comes nearest to that, and is rough. In the coupling, a split-off band counts by its Boltzmann factor at 300 K, or is left out if it's over 0.04 eV away and flat in some direction. A polaron's mass is the conductivity mass times the factor that Feynman's whole solution gives for the ellipsoid that best fits its band.", "With so narrow a calculated gap, ε∞ and a light band's mass can be far off, and the polarons' values with them."]}, "run_times": {"this_property": ["r²SCAN+rVV10 finite-difference Γ-point phonons with their ground state (10 atoms, 200 k-points): 97 s on 16 vCPUs (Intel Xeon).", "r²SCAN DFPT permittivity and Born charges with their ground state (10 atoms, 200 k-points, further k-points of its own for the field's response): 66 s on 16 vCPUs (Intel Xeon).", "r²SCAN+rVV10 single point with band energies, 2 runs (10 atoms, 100 k-points): 11 s (bands at 77 k-points) and 12 s (bands at 393 k-points) on 16 vCPUs (Intel Xeon).", "r²SCAN+rVV10 single point with band energies, 4 runs (10 atoms, 100 k-points): from 8 s to 12 s (both of those: bands at 3 k-points) on 4 vCPUs (Intel Xeon), summing to 42 s.", "r²SCAN+rVV10 single point with band energies (10 atoms, 100 k-points, bands at 393 k-points): 3.0 min on 4 vCPUs (Intel Xeon).", "Together these used 64 vCPU-minutes."]}}